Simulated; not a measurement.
{"formula": "ZrBi", "space_group": "Cmcm", "property": "electric field gradients and quadrupole couplings", "method": {"name": "r²SCAN", "program": "dft", "known_error": "In our tests on 74 crystals, 83 quadrupole couplings of various elements lay typically 10% from the measured ones, and within 25% four times in five, though small ones can be far off."}, "notes": ["The gradients are for atoms at rest. Vzz is the tensor's principal value of largest size. A coupling is the size of eQVzz/h, for the isotope's tabulated quadrupole moment Q (Stone, IAEA, INDC(NDS)-0833, 2021, and for Bi arXiv:2503.19488). A site's number counts its element's sites in the structure's order. The gradients are calculated with harder PAW data than usual, which can change the gradients at elements other than Bi by about a tenth.", "Spin–orbit coupling is left out, which can move the gradients at and beside Bi. In our tests it moved some heavy elements' by next to nothing, and Bi's in Bi₂Se₃ by over half."], "caution": "Some of these results are doubtful; see the notes after them.", "structure": {"cell": {"a": 3.883, "b": 10.844, "c": 14.461}, "sites": [["Zr", "4c", 0, 0.1122, 0.25], ["Zr", "8f", 0, 0.4287, 0.109], ["Bi", "4c", 0, 0.8261, 0.25], ["Bi", "8f", 0, 0.141, 0.0499]], "relaxed_in": "r²SCAN", "starting_structure": "a measured one from the Crystallography Open Database"}, "values": {"sites": {"Zr1": {"Vzz_1e21_V_per_m2": 1.75, "asymmetry": 0.13, "isotope": "91Zr", "quadrupole_coupling_size_MHz": 7.47, "highest_NQR_line_MHz": 2.23}, "Zr2": {"Vzz_1e21_V_per_m2": -2.97, "asymmetry": 0.51, "isotope": "91Zr", "quadrupole_coupling_size_MHz": 12.6, "highest_NQR_line_MHz": 3.62}, "Bi1": {"Vzz_1e21_V_per_m2": 3.11, "asymmetry": 0.88, "Vzz_axis": "along c", "isotope": "209Bi", "quadrupole_coupling_size_MHz": 31.8, "highest_NQR_line_MHz": 4.95}, "Bi2": {"Vzz_1e21_V_per_m2": -34.3, "asymmetry": 0.36, "Vzz_axis": "at 18° to its shortest bond (to Zr)", "isotope": "209Bi", "quadrupole_coupling_size_MHz": 350, "highest_NQR_line_MHz": 57.7}}}, "ground_state": {"method": "r²SCAN", "program": "dft", "energy_above_hull_meV_per_atom": 0, "magnetic_order": "none"}, "notes_on_the_results": {"notes": ["By Löwdin's projections, Bi1's p orbital along the axis of Vzz holds 1.23 electrons, and the two across it 1.24 each on average; Bi2's p orbital along the axis of Vzz holds 1.26 electrons, and the two across it 1.14 each on average. These counts move charge from anions to cations, so they compare only between sites with like neighbours, and to about 0.03 electron. In our tests an imbalance of under 0.2 electron followed the gradient poorly.", "At Zr1 and Zr2, a coarser mesh of k-points may change the gradient by up to a quarter, or by 0.04 × 10²¹ V/m² where it is small.", "Where the asymmetry is near 1, Vzz's sign and axis say little."]}, "run_times": {"this_property": ["r²SCAN single point with electric field gradients, 2 runs (12 atoms, 800 eV cutoff): 31 s (300 k-points) and 57 s (648 k-points) on 16 vCPUs (AMD EPYC).", "r²SCAN single point (12 atoms, 300 k-points): 11 s on 16 vCPUs (AMD EPYC).", "Together these used 26 vCPU-minutes."]}}